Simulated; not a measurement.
{"formula": "La2Rh5Sb2", "space_group": "P4/mmm", "property": "electric field gradients and quadrupole couplings", "method": {"name": "r²SCAN", "program": "dft", "known_error": "In our tests on 74 crystals, 83 quadrupole couplings of various elements lay typically 10% from the measured ones, and within 25% four times in five, though small ones can be far off."}, "notes": ["The gradients are for atoms at rest. Vzz is the tensor's principal value of largest size. A coupling is the size of eQVzz/h, for the isotope's tabulated quadrupole moment Q (Stone, IAEA, INDC(NDS)-0833, 2021). A site's number counts its element's sites in the structure's order.", "Spin–orbit coupling is left out, which can move the gradients at and beside Sb. In our tests it moved some heavy elements' by next to nothing, and Bi's in Bi₂Se₃ by over half."], "caution": "Some of these results are doubtful; see the notes after them.", "values": {"sites": {"La1": {"Vzz_1e21_V_per_m2": 2.1, "asymmetry": 0.0, "isotope": "139La", "quadrupole_coupling_size_MHz": 10.4, "highest_NQR_line_MHz": 2.24}, "La2": {"Vzz_1e21_V_per_m2": -11.8, "asymmetry": 0.0, "isotope": "139La", "quadrupole_coupling_size_MHz": 59.0, "highest_NQR_line_MHz": 12.6}, "Rh1": {"Vzz_1e21_V_per_m2": -6.71, "asymmetry": 0.0}, "Rh2": {"Vzz_1e21_V_per_m2": -4.43, "asymmetry": 0.18}, "Sb": {"Vzz_1e21_V_per_m2": 20.9, "asymmetry": 0.0, "Vzz_axis": "along c", "isotope": "121Sb", "quadrupole_coupling_size_MHz": 275, "highest_NQR_line_MHz": 82.4}}}, "structure": {"cell": {"a": 4.477, "c": 9.121}, "sites": [["La", "1a", 0, 0, 0], ["La", "1b", 0, 0, 0.5], ["Rh", "1c", 0.5, 0.5, 0], ["Rh", "4i", 0, 0.5, 0.2144], ["Sb", "2h", 0.5, 0.5, 0.3384]], "relaxed_in": "r²SCAN", "starting_structure": "a guess, made by putting other elements into a known structure and scaling its cell"}, "ground_state": {"method": "r²SCAN", "program": "dft", "energy_above_hull_meV_per_atom": 148, "magnetic_order": "none"}, "notes_on_the_results": {"notes": ["By Löwdin's projections, Sb's p orbital along the axis of Vzz holds 1.05 electrons, and the two across it 1.18 each on average. These counts move charge from anions to cations, so they compare only between sites with like neighbours, and to about 0.03 electron. In our tests an imbalance of under 0.2 electron followed the gradient poorly.", "At La1, La2, Rh1 and Rh2, a coarser mesh of k-points may change the gradient by up to a quarter, or by 0.04 × 10²¹ V/m² where it is small."]}, "run_times": {"this_property": ["r²SCAN single point with electric field gradients (9 atoms, 2,250 k-points): 18 s on 16 vCPUs (AMD EPYC).", "r²SCAN single point with electric field gradients (9 atoms, 980 k-points): 28 s on 4 vCPUs (AMD EPYC).", "r²SCAN single point (9 atoms, 486 k-points): 25 s on 4 vCPUs (AMD EPYC).", "Together these used 8.3 vCPU-minutes."]}}